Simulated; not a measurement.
{"formula": "BiSb3Te6", "space_group": "Cm", "property": "point defect", "of": {"defect": "interstitial H"}, "method": {"name": "HSE06 supercell at one k-point, with the atoms held where r²SCAN+rVV10 left them after a search in PBEsol, and corrected for its size", "program": "VASP 6.6.1, with our DFT code for the band gap and the permittivities, our DFT code for the step to the valence-band top, and pydefect 0.10.1 for the correction", "known_error": "Hydrogen's levels were 0.09 eV from measured ones on average in eight semiconductors. Any check of this hybrid's levels against measurement, here or in the notes, used r²SCAN's step from the supercell's highest filled level to the valence-band top. None was repeated with the hybrid's own step, which is used here. That step is calculated in our DFT code, and is taken to be the same in VASP. At its one k-point the perfect supercell has relaxed to a structure that differs by 0.06 Å (root mean square) from the crystal's own cell. The band edges are that cell's, and the supercell's may differ, so the levels' places in the gap are less sure."}, "notes": ["Charges from +1 to −1 were calculated, in a supercell of 50 atoms whose images lie 11.4 Å apart. There, at one mean-value k-point, away from Γ, VASP relaxed eleven defect structures with PBEsol, and then, with r²SCAN+rVV10, the best at each charge that the defect held. A relaxation stops, often at its first step in the second functional, once it is predicted to gain under 4 meV more in the first or 8 meV in the second, and that gain is counted. One that runs out of steps may have up to 50 meV left. The size correction (after Kumagai and Oba) uses a static permittivity of 24 to 196 by axis, from our DFT code's perturbation theory with r²SCAN. That functional gives this crystal a direct gap of only 0.38 eV, so the permittivity is a rough one, from a coarse k-mesh that avoids the points of high symmetry.", "Only its likeliest places were calculated, so a lower one may have been missed. Only the nearest neighbours are listed, so longer bonds may be left out.", "The remaining notes are on the crystal's structure and ground state.", "The ground state's two gaps alone don't show whether spin–orbit coupling has inverted the bands.", "Without spin–orbit coupling, the gap in r²SCAN+rVV10 of a compound of Pb, Bi or Po can be far wider than the real one, as it is in PbTe and Bi₂Te₃.", "With spin–orbit coupling a gap in r²SCAN+rVV10 is usually too narrow, unless the bands are inverted, so it needn't be nearer the real one than the gap without."], "structure": {"cell": {"a": 20.88, "b": 4.313, "c": 7.473, "beta": 96.87}, "sites": [["Bi", "2a", 0, 0, 0], ["Sb", "2a", 0.1931, 0, 0.3981], ["Sb", "2a", 0.4961, 0, 0.5022], ["Sb", "2a", 0.6881, 0, 0.8981], ["Te", "2a", 0.095, 0, 0.6962], ["Te", "2a", 0.2715, 0, 0.0896], ["Te", "2a", 0.4147, 0, 0.7988], ["Te", "2a", 0.5965, 0, 0.2028], ["Te", "2a", 0.7718, 0, 0.5937], ["Te", "2a", 0.9153, 0, 0.3132]], "relaxed_in": "r²SCAN+rVV10", "starting_structure": "a calculated one from the Alexandria database"}, "values": {"host_band_gap_eV": 0.52, "stable_charges": [1, -1], "transition_levels": [{"charges": "+1/-1", "above_valence_band_eV": 0.35, "below_conduction_band_eV": 0.17}]}, "ground_state": {"method": "r²SCAN+rVV10", "program": "our DFT code", "energy_above_hull_meV_per_atom": 0, "magnetic_order": "none"}, "notes_on_the_results": {"notes": ["VASP then ran HSE06 on three of the defect's structures and on the perfect cell, with the atoms held. Those are the states that were stable in r²SCAN or might become so, and the hybrid hasn't tested any other charge. The valence-band top is the perfect cell's highest level, moved by HSE06's own step from its k-point to the true top, and the gap of 0.5 eV is HSE06's by our DFT code. These values leave out spin–orbit coupling, which narrows the ground state's gap by 0.29 eV. The step from the perfect cell's highest filled level to the valence-band top is 0.43 eV, by two HSE06 runs in our DFT code on r²SCAN+rVV10's structures: the perfect supercell at its one k-point, and the crystal's own cell on a k-mesh. Having only one k-point shifts that level, usually downwards through the exact exchange, and counting the step from it cancels that error.", "As the Fermi level rises through the gap, the defect's charge goes from +1 to −1. (+1/−1) lies 0.35 eV above the valence-band top and 0.17 eV below the conduction-band bottom. It takes more than one electron at once (negative U), and there the charge 0 lies 0.17 eV higher by a hydrogen-like estimate.", "Counting from the valence-band top, the study from r²SCAN+rVV10's energies, in the same gap, has (+1/−1) at 0.34 eV.", "At a charge of +1, it has 2 Te at 1.84 to 2.04 Å. At a charge of −1, it has 2 Sb at 1.90 to 2.09 Å."]}, "run_times": {"this_property": ["Our DFT code, r²SCAN single point, 2 runs (10 atoms): 8 s (36 k-points) and 26 s (135 k-points) on 4 vCPUs (AMD EPYC).", "Our DFT code, r²SCAN single point with band energies (10 atoms, 80 k-points, bands at 130 k-points): 25 s on 16 vCPUs (AMD EPYC).", "Our DFT code, r²SCAN single point with band energies, 3 runs (10 atoms): from 19 s (64 k-points, bands at 4 k-points) to 23 s (80 k-points, bands at 5 k-points) on 4 vCPUs (AMD EPYC), summing to 63 s.", "Our DFT code, HSE06 single point with band energies (10 atoms, 64 k-points, bands at 6 k-points): 6.8 min on 16 vCPUs (AMD EPYC).", "Our DFT code, r²SCAN DFPT permittivity and Born charges with their ground state (10 atoms, 25 k-points): 2.1 min on 16 vCPUs (AMD EPYC).", "Our DFT code, r²SCAN DFPT Γ-point phonons with their ground state (10 atoms, 25 k-points): 9.8 min on 16 vCPUs (AMD EPYC).", "pydefect, finite-size charge corrections, 13 runs: 2 to 4 s each on 4 vCPUs, summing to 36 s.", "Our DFT code, HSE06 single point of the perfect supercell for the step to the valence-band top (50 atoms, 1 k-point): 17 s on 16 vCPUs (Intel Xeon).", "Our DFT code, HSE06 single point with band edges for the step to the valence-band top (10 atoms, 72 k-points): 25 s on 16 vCPUs (Intel Xeon).", "Its runs, timed or not, include those on the perfect crystal, and the semilocal search for the defect's structures."]}}